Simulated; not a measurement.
{"formula": "Li2ScAsSe4", "space_group": "P2/m", "property": "band gap", "method": {"name": "HSE06, without phonons or spin–orbit coupling, but for the values that name the coupling", "program": "dft", "known_error": "In our tests on 150 semiconductors to which it gave 1 to 4 eV, HSE06 missed the measured gap by 0.3 eV on average, and was up to about 1 eV too narrow in ionic ones."}, "notes": ["Coordinates of k are in the reciprocal axes of the conventional cell."], "structure": {"cell": {"a": 6.713, "b": 3.853, "c": 6.766, "beta": 109.2}, "sites": [["Li", "1a", 0, 0, 0], ["Li", "1e", 0.5, 0.5, 0], ["Sc", "1f", 0, 0.5, 0.5], ["As", "1g", 0.5, 0, 0.5], ["Se", "2m", 0.2489, 0, 0.7392], ["Se", "2n", 0.2539, 0.5, 0.2601]], "relaxed_in": "r²SCAN", "starting_structure": "a calculated one from the Alexandria database"}, "values": {"band_gap_eV": 1.65, "gap_type": "indirect", "valence_top_at": "zone-boundary point k = (0, 0.5, 0)", "conduction_bottom_at": "zone-boundary point k = (0.5, 0, 0)", "least_direct_gap_eV": 2.16, "least_direct_gap_at": "zone-boundary point k = (0.5, 0, 0)", "band_gap_with_spin_orbit_eV": 1.63}, "ground_state": {"method": "r²SCAN", "program": "dft", "energy_above_hull_meV_per_atom": 40, "band_gap_eV": 1.38, "magnetic_order": "none"}, "notes_on_the_results": {"notes": ["The gap with spin–orbit coupling is HSE06's, less the 0.02 eV that the coupling takes from the gap in r²SCAN on this structure."]}, "run_times": {"this_property": ["HSE06 single point with band energies (8 atoms, 96 k-points, bands at 3 k-points): 11 s on 16 vCPUs (AMD EPYC).", "r²SCAN+SOC single point with band energies (8 atoms, 54 k-points, with a search for the band edges over many further k-points): 6 s on 16 vCPUs (Intel Xeon).", "Together these used 4.5 vCPU-minutes.", "Of these, the runs added for a study of the band edges with spin–orbit coupling (methods run: r²SCAN+SOC) used 96 vCPU-seconds.", "A calculation may also rest on runs that weren't added for it."]}}